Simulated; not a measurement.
{"formula": "Sr3RhTi2O9", "space_group": "P-3m1", "property": "surface energy and work function", "of": {"face": "(0 1 -1 1)", "terminations": ["RhTi2O6, with Sr3O3 at 1.95 Å beneath it as cut", "Sr3O3, with RhTi2O6 at 1.95 Å beneath it as cut"]}, "method": {"name": "r²SCAN on a slab", "program": "dft", "known_error": "In our r²SCAN tests on four faces of Fe and Ni, work functions were 0.25 to 1.0 eV too low, and Fe's mean surface energy matched measurement; other magnets' are untested."}, "notes": ["The slab was started in the crystal's magnetic order, and no other was tried at the face.", "The surface stress is rough: in our test on one face of a metal, it went from 0.8 to 1.9 N/m with the mesh and the thickness.", "The moments are sizes, for each element's outermost atoms, however deep those lie. Each is within a sphere whose radius is about 0.4 of its atom's shortest bond, so a change in that bond at the face changes the value by that alone.", "The cut breaks 26.2 Sr–O (2.76 to 2.77 Å), 4.4 Ti–O (1.94 to 1.95 Å) and 2.2 Rh–O (1.97 Å) bonds per nm², for the two new faces together.", "The slab's two sides differ, so its energy and stress are their means, and any pair of numbers is in the order of the terminations.", "The slab is bare and stoichiometric. A learned potential (PET-OMat) chose its cut and starting positions, from which r²SCAN relaxed it, with its middle held. A reconstruction may have been missed, and no other thickness was tried.", "The remaining notes are on the crystal's structure and ground state.", "Without a U, r²SCAN can turn an insulating oxide or halide with moments into a metal.", "r²SCAN can give a metal moments that are too large, or that the real one lacks, and can choose the wrong order."], "caution": "The crystal's structure or ground state is in some doubt; see the notes after the results.", "values": {"mean_surface_energy_J_per_m2": 1.27, "work_function_eV": [5.44, 3.08], "mean_tensile_surface_stress_averaged_over_directions_N_per_m": 2.1, "outer_atoms_move_out_from_slab_middle_A": [{"O": -0.01, "Ti": -0.11, "Rh": 0.0}, {"O": 0.04, "Sr": -0.2}], "moment_within_spheres_of_topmost_atoms_μB": [{"Rh": 0.49}, {"Rh": 0.42}], "their_moment_within_spheres_in_the_crystal_μB": [{"Rh": 0.49}, {"Rh": 0.49}]}, "structure": {"cell": {"a": 5.525, "c": 6.774}, "sites": [["Sr", "1a", 0, 0, 0], ["Sr", "2d", "1/3", "2/3", 0.3341], ["Rh", "1b", 0, 0, 0.5], ["Ti", "2d", "1/3", "2/3", 0.8336], ["O", "3e", 0.5, 0, 0], ["O", "6i", 0.1678, 0.8322, 0.6684]], "relaxed_in": "r²SCAN", "starting_structure": "a calculated one from the Alexandria database", "slab": {"atoms": 45, "thickness_A": 11.7, "surface_cell": {"a": 5.52, "b": 8.74, "gamma": 108.4}}}, "ground_state": {"method": "r²SCAN", "program": "dft", "energy_above_hull_meV_per_atom": 0, "magnetic_order": "ferromagnetic"}, "notes_on_the_results": {"notes": ["The remaining notes are on the crystal's structure and ground state.", "The Rh ions lie on a symmetry axis and, by a rough count from the net moment, may have their d level partly filled. Uniform strains that split it led to no clearly lower state, but no run started from a Jahn–Teller distortion that alternates from ion to ion. So r²SCAN could have missed a gap that needs such a distortion, or an order of the orbitals or charges.", "The ground state's Fermi level lies about 0.2 eV below a gap of about 1.8 eV, with 1 hole between them for every 15 atoms.", "The ground state leaves out spin–orbit coupling, which is strong on Rh, and can change or remove the moments, and with them the order and any gap."]}, "run_times": {"this_property": ["The learned potential PET-OMat, first guess at the structure, which DFT may not use (15 atoms): 10 s on 4 vCPUs (AMD EPYC).", "The learned potential PET-OMat, screening and relaxations of candidate slabs, 3 runs (at most 96 atoms): from 38 s (1 face) to 6.4 min (13 faces) on 16 vCPUs, summing to 9.3 min.", "r²SCAN relaxation in a fixed cell, 3 runs (spin-polarised, cell with vacuum): from 4.0 min (45 atoms, 49 k-points, 8 steps) to 5.2 min (45 atoms, 42 k-points, 6 steps) on 16 vCPUs (Intel Xeon), summing to 14 min.", "r²SCAN single point, 6 runs (spin-polarised): from 63 s (30 atoms, 600 k-points) to 5.6 min (45 atoms, 100 k-points, cell with vacuum) on 16 vCPUs, summing to 21 min.", "Together these used 12 vCPU-hours.", "These runs were for 3 cuts of its faces together."]}}